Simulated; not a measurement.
{"formula": "BiTeCl", "space_group": "P6_3mc", "property": "an insulator's quasiparticle gap, as photoemission measures it", "method": {"name": "G₀W₀, starting from the crystal as relaxed in r²SCAN+rVV10", "program": "dft", "settings": {"start": "HSE06"}, "as_run": ["G₀W₀ from HSE06, by the DFT code, on the structure that r²SCAN+rVV10 relaxed in the DFT code, with the screening's full dependence on frequency and without spin–orbit coupling or phonons."], "by_quantity": ["band gap, least direct gap: G₀W₀ from HSE06"], "in_general": "One step of many-body perturbation theory corrects a starting functional's band edges for screened exchange and correlation. Excitons, phonons and spin–orbit coupling, which usually lower absorption edges, are left out. Started from r²SCAN it averaged 0.1 eV above 24 simple solids' measured gaps, and started from HSE06 0.3, scattering by 0.2. From r²SCAN, shallow filled d levels left gaps too narrow, by 1.4 eV in CuCl and 0.5 in ZnO, probably partly because our basis is incomplete. The DFT code calculates the quasiparticle levels. Our own scripts extrapolate them in plane waves and k-points, interpolate the corrections onto the crystal's denser bands, and for heavy atoms may estimate spin–orbit coupling from its effect in r²SCAN."}, "notes": ["G₀W₀ from HSE06, by the DFT code, on the structure that r²SCAN+rVV10 relaxed in the DFT code, with the screening's full dependence on frequency and without spin–orbit coupling or phonons."], "caution": "Some of these results are doubtful; see the notes after them.", "values": {"band_gap_by_G₀W₀_from_HSE06_in_eV": 2.18, "least_direct_gap_by_G₀W₀_from_HSE06_in_eV": 2.22, "excess_of_the_least_direct_gap_over_the_band_gap_by_G₀W₀_from_HSE06_in_eV": 0.04}, "structure": {"cell": {"a": 4.257, "c": 12.628}, "sites": [["Bi", "2b", "1/3", "2/3", 0], ["Te", "2b", "1/3", "2/3", 0.3619], ["Cl", "2a", 0, 0, 0.1324]], "relaxed_in": "r²SCAN+rVV10", "starting_structure": "a calculated one from the Materials Project"}, "notes_on_the_results": {"notes": ["Band gap by G₀W₀: 2.18 eV, indirect, from a point near k = (0.04, 0.03, 0) to Γ. At their nearest, the two edges' k-points lie 0.10 Å⁻¹ apart. The least direct gap is 2.22 eV, at Γ. Here k is in the reciprocal axes of the conventional cell.", "In HSE06, G₀W₀'s two edge states lie 1.82 eV apart. With bare exact exchange in place of HSE06's exchange and correlation they would lie 6.3 eV apart, so screening takes back 4.1 eV. The quasiparticles' weights Z are 0.78 at the top and 0.80 at the bottom.", "Convergence: 50 k-points, with the screening and the empty bands cut off at 100 eV, give an unconverged 2.08 eV. Extrapolating the mesh, from 32 and 50 points, changes that by +0.01 eV. Extrapolating the basis, by runs with harder PAW files and cutoffs of up to 260 eV on a coarser mesh, from r²SCAN, and by a remainder that is fitted to higher cutoffs in small cells, changes it by +0.10 eV. An edge lies between the mesh's points, where the correction is interpolated. The numerical error is about ±0.06 eV, mostly from the basis.", "Spin–orbit coupling narrows r²SCAN's gap by 0.92 eV."], "on_the_method": {"caveats": ["An edge lies between the mesh's points, where the correction is interpolated. The numerical error is about ±0.06 eV, mostly from the basis."], "uncertainty_of_the_calculation": {"band gap": "0.06 eV"}}}, "run_times": {"this_calculation": ["G₀W₀@HSE06 quasiparticle energies with their ground state (6 atoms, 32 k-points, 488 bands, 100 eV screening cutoff): 75 s on 4 vCPUs (AMD EPYC).", "G₀W₀@HSE06 quasiparticle energies with their ground state (6 atoms, 50 k-points, 488 bands, 100 eV screening cutoff): 41 s on 16 vCPUs (AMD EPYC).", "G₀W₀@r²SCAN quasiparticle energies with their ground state, 4 runs (6 atoms, 4 k-points): from 9 s (530 bands, 105 eV screening cutoff) to 78 s (1,932 bands, 260 eV screening cutoff) on 4 vCPUs (AMD EPYC), summing to 1.9 min.", "r²SCAN+rVV10 single point with band energies (6 atoms, 54 k-points, bands at 4 k-points): 6 s on 4 vCPUs (AMD EPYC).", "r²SCAN single point, 2 runs (6 atoms): 6 s (54 k-points) and 10 s (243 k-points) on 4 vCPUs (AMD EPYC).", "r²SCAN single point with band energies, 5 runs (6 atoms, 54 k-points): from 4 s (bands at 3 k-points) to 11 s (bands at 48 k-points) on 4 vCPUs (AMD EPYC), summing to 40 s.", "r²SCAN+SOC single point with band energies (6 atoms, 54 k-points, with a search for the band edges over many further k-points): 7 s on 16 vCPUs (AMD EPYC).", "Together these used 30 vCPU-minutes."]}}